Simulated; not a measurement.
{"formula": "Cs2SrAs2O7", "space_group": "C2/c", "property": "electric field gradients and quadrupole couplings", "method": {"name": "r²SCAN", "program": "dft", "known_error": "In our tests on 74 crystals, 83 quadrupole couplings of various elements lay typically 10% from the measured ones, and within 25% four times in five, though small ones can be far off."}, "notes": ["The gradients are for atoms at rest. Vzz is the tensor's principal value of largest size. A coupling is the size of eQVzz/h, for the isotope's tabulated quadrupole moment Q (Stone, IAEA, INDC(NDS)-0833, 2021). A site's number counts its element's sites in the structure's order.", "The remaining notes are on the crystal's structure and ground state.", "The gap in r²SCAN is typically 20 to 30% too narrow, by our tests."], "values": {"sites": {"Cs": {"Vzz_1e21_V_per_m2": -5.93, "asymmetry": 0.46, "isotope": "133Cs", "quadrupole_coupling_size_MHz": 0.492, "highest_NQR_line_MHz": 0.103}, "Sr": {"Vzz_1e21_V_per_m2": 3.62, "asymmetry": 0.34, "isotope": "87Sr", "quadrupole_coupling_size_MHz": 26.7, "highest_NQR_line_MHz": 4.41}, "As": {"Vzz_1e21_V_per_m2": 15.0, "asymmetry": 0.1, "Vzz_axis": "towards a neighbouring O", "isotope": "75As", "quadrupole_coupling_size_MHz": 113, "highest_NQR_line_MHz": 56.5}, "O1": {"Vzz_1e21_V_per_m2": 13.2, "asymmetry": 0.6, "isotope": "17O", "quadrupole_coupling_size_MHz": 8.14, "highest_NQR_line_MHz": 2.3}, "O2": {"Vzz_1e21_V_per_m2": 13.4, "asymmetry": 0.14, "isotope": "17O", "quadrupole_coupling_size_MHz": 8.27, "highest_NQR_line_MHz": 2.47}, "O3": {"Vzz_1e21_V_per_m2": 13.0, "asymmetry": 0.11, "isotope": "17O", "quadrupole_coupling_size_MHz": 8.05, "highest_NQR_line_MHz": 2.41}, "O4": {"Vzz_1e21_V_per_m2": 13.2, "asymmetry": 0.08, "isotope": "17O", "quadrupole_coupling_size_MHz": 8.17, "highest_NQR_line_MHz": 2.45}}}, "structure": {"cell": {"a": 10.864, "b": 6.21, "c": 13.988, "beta": 106.67}, "sites": [["Cs", "8f", 0.1481, 0.2186, 0.6696], ["Sr", "4c", 0.25, 0.25, 0], ["As", "8f", 0.0332, 0.2751, 0.3707], ["O", "4e", 0, 0.1539, 0.25], ["O", "8f", 0.1084, 0.4913, 0.8675], ["O", "8f", 0.1122, 0.3057, 0.1125], ["O", "8f", 0.1226, 0.0828, 0.4401]], "relaxed_in": "r²SCAN", "starting_structure": "a guess, made by putting other elements into another crystal's structure, and relaxing or resizing it with learned potentials"}, "ground_state": {"method": "r²SCAN", "program": "dft", "energy_above_hull_meV_per_atom": 0, "magnetic_order": "none"}, "notes_on_the_results": {"notes": ["Among the atoms of As, Vzz lies along 2 different directions.", "By Löwdin's projections, As's p orbital along the axis of Vzz holds 0.68 electrons, and the two across it 0.67 each on average. These counts move charge from anions to cations, so they compare only between sites with like neighbours, and to about 0.03 electron. In our tests an imbalance of under 0.2 electron followed the gradient poorly."]}, "run_times": {"this_property": ["r²SCAN single point with electric field gradients (24 atoms, 100 k-points): 16 s on 16 vCPUs (Intel Xeon).", "r²SCAN single point (24 atoms, 100 k-points): 18 s on 16 vCPUs (Intel Xeon).", "Together these used 9.1 vCPU-minutes."]}}